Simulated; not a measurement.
{"formula": "RbNa2BS3", "space_group": "Pmmn", "property": "refractive index and optical absorption", "method": {"name": "r²SCAN+rVV10 by independent particles, moved to HSE06's gap, without excitons, local fields, phonons or spin–orbit coupling", "program": "dft", "known_error": "In our tests on 54 crystals with direct gaps over 1.2 eV, it missed the refractive index measured below the gap by 3% on average, while Abbe numbers were about a quarter too high, and absorption near the edge was often only half the measured."}, "notes": ["Local fields, which are strong in a molecule or a molecular ion, would lower the index most along its bonds, and can halve the birefringence.", "The onsets share the error of HSE06's gap. In our tests on 150 semiconductors to which it gave 1 to 4 eV, HSE06 missed the measured gap by 0.3 eV on average, and was up to about 1 eV too narrow in ionic ones.", "Coordinates of k are in the reciprocal axes of the conventional cell.", "The remaining notes are on the crystal's structure and ground state.", "The gap in r²SCAN+rVV10 is typically 20 to 30% too narrow, by our tests."], "caution": "Some of these results are doubtful; see the notes after them.", "structure": {"origin_choice": 2, "cell": {"a": 6.878, "b": 7.256, "c": 6.741}, "sites": [["Rb", "2a", 0.25, 0.25, 0.0807], ["Na", "4e", 0.25, 0.53, 0.6203], ["B", "2b", 0.25, 0.75, 0.2201], ["S", "2b", 0.25, 0.75, 0.9511], ["S", "4f", 0.5219, 0.25, 0.6393]], "relaxed_in": "r²SCAN+rVV10", "starting_structure": "a calculated one, made by putting other elements into a structure from the Materials Project or the Crystallography Open Database and relaxing it with the learned potential PET-OMat"}, "values": {"refractive_index_at_long_wavelengths": 1.87, "electronic_permittivity": 3.5, "refractive_index_at_589_nm": 1.93, "refractive_index_at_589_nm_by_polarisation": {"along a": 1.99, "along b": 1.78, "along c": 2.01}, "birefringence_at_long_wavelengths": 0.202, "birefringence_at_589_nm": 0.237, "abbe_number": 21, "onset_of_direct_absorption_at_1_per_μm_eV": 4.34, "onset_above_band_gap_eV": 0.83, "onset_of_direct_absorption_at_10_per_μm_eV": 4.58, "direct_absorption_at_589_nm_per_μm": 0, "efficiency_of_an_ideal_solar_cell_0.5_μm_thick_by_direct_absorption_percent": 0.1}, "ground_state": {"method": "r²SCAN+rVV10", "program": "dft", "energy_above_hull_meV_per_atom": 12, "magnetic_order": "none"}, "notes_on_the_results": {"notes": ["Every transition is moved up by 0.68 eV, which makes the least direct gap 3.63 eV, as in HSE06. The band gap in HSE06 is 3.51 eV, and without phonons nothing is absorbed between the two.", "The transition across r²SCAN+rVV10's least direct gap, at the zone-boundary point k = (0, 0, 0.5), is forbidden or nearly so: its Kane energy 2|p|²/m is under 0.01 eV. The first transition at that point whose mean Kane energy is 1 eV or more lies 1.48 eV higher.", "Direct absorption that is under 1 per μm, but can still matter in a thick piece, begins at the least direct gap of 3.63 eV.", "Some polarisation reaches 1 per μm at 3.89 eV, but from 4.06 to 4.27 eV none does, and only at 4.61 eV do they all. By axis, it is first reached at 3.89 eV along a, 4.61 eV along b and 4.35 eV along c. In between, the strongest absorption falls back to 0.74 per μm, at 4.20 eV.", "Up to 11 eV, the mean ε₂, smoothed by 0.1 eV, has peaks of 4.9 at 5.2 eV, 5.1 at 7.7 eV and 5.1 at 9.8 eV.", "A weaker band lies below the main absorption, and the onset at 1 per μm may be either's."]}, "run_times": {"this_property": ["HSE06 single point with band energies (14 atoms, 36 k-points, bands at 6 k-points): 39 s on 16 vCPUs (Intel Xeon).", "r²SCAN+rVV10 single point with independent-particle optics (14 atoms, 54 k-points, 110 bands, k·p interpolation between the k-points): 53 s on 4 vCPUs (Intel Xeon).", "r²SCAN+rVV10 single point with independent-particle optics (14 atoms, 54 k-points, 1 k-point for the optics, 28 empty bands): 27 s on 4 vCPUs (Intel Xeon).", "Together these used 16 vCPU-minutes."]}}